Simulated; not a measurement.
{"material": "amorphous SiO₂/largely crystalline HfO₂ with an oxide layer of 50% Ta and 50% Y, at 3.6×10¹⁴ cations/cm²", "family": "thinner and thicker dipole layers between amorphous silica and largely crystalline hafnia", "design": {"dopant": "Y", "codopant": "Ta", "share": 50, "cations": 4}, "added_cations_1e14_per_cm2": {"Ta": 1.81, "Y": 1.81}, "method": "Learned potentials made this structure. NEP89 quenched the two films, and PET-MAD relaxed them, and then, with every mass set to 25 u, melted the middle of the stack at 5000 K, held it at 3200 K for 4.5 ps, cooled it to 1400 K in 9 ps and then to 100 K, and relaxed it. r²SCAN at 500 eV (PAW, Γ point, dipole correction) then relaxed it for up to 12 steps, towards 0.12 eV/Å. Atoms tagged 0 stayed where the potentials put them, and those tagged 2 moved as one body. The undoped stacks' and crystalline oxides' values were calculated beforehand in the DFT code, with the same PAW files. A threshold shift is the vacuum step of a blank, which is the same stack with a layer of HfO₂, less this stack's. The blank's layer has as many cations as this one. What HSE06 adds to the blank is taken from a blank with eight. No cell was tested for whether bonds still join the silica to the hafnia.", "check_against_measurements": "At this dose the method failed its check. With La, Al and Y, mean shifts from the blank were 0.165 V off, where predicting no shift gives 0.166, though the three came out in the measured order. From the stack with no layer, which wasn't the check's zero, they were 0.05 V off. The measured values were interpolated or scaled from other doses, and the other elements and quantities are unchecked at this one. Measured with Ta alone, in other stacks: about +0.1 V from a cap of unknown dose (Sato et al., VLSI Symposium 2008). Measured with Y alone, in other stacks: −0.14 V for 0.1 nm of its oxide, and −0.22 V for 0.7 nm (Zheng et al., IEEE Transactions on Electron Devices, 2022).", "limits": "There is no silicon channel, gate metal or fixed charge, and the layer was put at the interface by hand. The potentials have no explicit long-range electrostatics. PET-MAD's energies favour large dipoles more than r²SCAN's do, so it probably exaggerates differences between layers. The slab's free faces can set its gap. The melt's height is fixed by an assumed volume for each oxide, which the added thickness mostly repeats.", "note": "This is one small glass. Its step scatters from glass to glass by 0.6 to 1.2 V, depending on the layer, so only the mean of many is a prediction. A state's shares are as the DFT code divides it among the atoms, and another division would give other shares.", "zero_of_the_shifts": "The blank only adds HfO₂ to HfO₂, which should shift nothing, yet its vacuum step lies 0.21 ± 0.05 V from that of the stack with no layer, for an unknown cause. So the zero of these shifts is unsure by about that much, and those from the blank were mostly more negative than the measured ones. This layer's mean shift is negative from the blank and positive from the stack with no layer, so the calculation doesn't show which way it moves a threshold.", "threshold_shift_of_all_cells_V": {"mean": -0.13, "standard_error": 0.082, "cells": 127, "mean_from_the_stack_with_no_layer": 0.084}, "r2SCAN": {"vacuum_step_hafnia_less_silica_eV": -2.069, "slab_gap_eV": 4.062, "highest_filled_state_shares": {"Si": 0.02, "O": 0.95, "Hf": 0.02, "Ta": 0.0, "Y": 0.01}, "lowest_empty_state_shares": {"Si": 0.0, "O": 0.41, "Hf": 0.58, "Ta": 0.01, "Y": 0.0}, "threshold_shift_V": 0.888, "largest_force_left_eV_per_angstrom": 0.084, "dopants": {"Ta": {"effective_coordination_number": 4.5, "oxygen_bond_angstrom": 1.906, "share_of_its_oxygens_on_Si": 0.2, "share_of_its_oxygens_on_Hf": 0.7}, "Y": {"effective_coordination_number": 5.3, "oxygen_bond_angstrom": 2.281, "share_of_its_oxygens_on_Si": 0.17, "share_of_its_oxygens_on_Hf": 0.75}}, "Si_O_Si_bridges": 46, "oxygens_on_one_Si": 4, "O_O_bonds": 0}, "structure_from_the_learned_potentials": {"cell_angstrom": [10.5, 10.5, 28.0], "elements": "Si O O O O O O O O O Si Si O Si O O O O O Si O O Si Si Si O O Si O O O O O Si Si Si Si O O O Si O Si O O Si O Si O O O O O O O Si Si O O Si O Si Si O O Si O O O O O Si Hf Hf O Hf Hf O O O Hf O Hf O O O O O O O O O O O Hf Hf O O O O O O O O O O O Hf O O O Hf O Hf Hf O Hf O O Hf O Hf Hf O O Hf O O Hf O O Hf Hf O Hf O O O Hf O Hf O O Hf Ta O O Ta Y O O O O O Y O", "tags": "010010000000111110100001100110100011110101010110101010110010011000011110111212122212222222211122112221121221121212111212122211122111212111121221111111111111", "positions_angstrom": [[1.001, 0.464, 6.317], [0.515, 9.278, 10.143], [0.733, 9.462, 5.69], [10.414, 1.648, 5.976], [4.597, 9.549, 10.102], [9.079, 9.995, 8.654], [3.467, 5.588, 7.529], [7.79, 6.24, 5.329], [2.524, 7.428, 5.704], [0.857, 7.606, 7.642], [3.625, 1.691, 6.781], [9.263, 5.832, 5.912], [9.466, 1.994, 12.381], [5.009, 8.166, 10.881], [6.721, 2.765, 12.354], [8.272, 6.819, 11.461], [9.467, 9.02, 12.438], [1.061, 4.887, 7.878], [0.944, 0.198, 12.316], [0.24, 6.236, 8.272], [2.949, 3.075, 7.267], [9.174, 3.035, 8.008], [0.988, 7.881, 6.039], [8.904, 5.598, 10.641], [2.64, 3.952, 11.325], [4.939, 6.402, 5.381], [7.831, 2.153, 5.951], [0.407, 1.625, 11.668], [10.285, 6.12, 9.868], [4.55, 7.909, 7.461], [3.497, 9.776, 14.917], [6.599, 3.22, 8.008], [0.977, 0.293, 7.923], [2.572, 4.368, 8.142], [8.24, 2.896, 11.749], [0.019, 10.493, 9.176], [2.535, 6.878, 12.387], [6.066, 8.264, 12.114], [10.41, 6.859, 5.319], [5.64, 7.165, 9.764], [3.802, 6.824, 6.496], [7.992, 2.385, 10.226], [9.294, 2.764, 6.385], [7.93, 4.91, 9.534], [5.089, 1.95, 6.113], [7.746, 8.266, 11.977], [2.719, 4.057, 9.707], [7.906, 3.385, 8.986], [1.556, 2.782, 11.788], [3.947, 0.714, 8.014], [3.687, 7.456, 11.432], [9.305, 6.053, 7.536], [0.093, 1.326, 10.104], [6.349, 5.993, 7.491], [2.136, 5.371, 11.926], [5.116, 2.335, 12.04], [7.565, 9.588, 8.985], [6.233, 4.165, 5.554], [2.942, 6.885, 13.94], [6.339, 5.727, 5.884], [6.504, 0.295, 8.759], [4.967, 0.456, 9.343], [0.48, 9.212, 11.749], [2.498, 0.951, 5.869], [7.126, 8.416, 7.966], [6.422, 2.822, 6.422], [9.533, 4.225, 5.659], [1.294, 7.917, 12.197], [7.695, 9.197, 10.573], [4.148, 3.656, 11.833], [4.99, 1.562, 10.56], [5.906, 7.376, 8.196], [3.848, 5.359, 17.342], [8.54, 2.335, 18.759], [1.46, 0.497, 16.444], [8.747, 7.033, 22.252], [5.209, 8.306, 18.482], [1.743, 8.287, 20.668], [3.736, 6.846, 18.828], [1.746, 0.312, 20.862], [3.496, 9.699, 21.152], [5.245, 8.287, 20.67], [8.664, 5.602, 18.327], [10.499, 5.883, 22.676], [3.495, 3.076, 22.623], [8.746, 5.56, 20.866], [10.496, 8.323, 22.624], [5.244, 3.036, 20.666], [6.992, 3.075, 22.622], [6.995, 8.325, 22.627], [3.497, 0.636, 22.676], [9.442, 0.312, 14.835], [7.451, 4.211, 19.069], [8.128, 5.466, 16.422], [3.496, 4.448, 21.151], [10.496, 9.698, 21.154], [7.237, 7.152, 18.297], [1.943, 8.479, 17.379], [10.496, 3.074, 22.621], [6.995, 0.636, 22.681], [1.746, 3.038, 20.666], [4.65, 1.063, 17.006], [10.309, 4.36, 18.978], [3.496, 5.885, 22.679], [4.476, 7.038, 16.362], [8.745, 8.287, 20.67], [5.248, 0.311, 20.862], [10.184, 1.513, 16.339], [6.674, 2.019, 15.524], [5.245, 5.562, 20.863], [6.005, 9.097, 16.696], [6.995, 9.698, 21.156], [5.614, 4.156, 17.285], [1.747, 7.032, 22.25], [4.604, 2.536, 18.432], [8.657, 2.989, 16.881], [6.578, 0.514, 16.899], [8.745, 0.311, 20.867], [6.321, 5.008, 14.734], [5.246, 1.783, 22.25], [3.318, 3.397, 16.766], [8.746, 1.783, 22.251], [5.245, 7.033, 22.252], [6.994, 5.886, 22.676], [0.78, 3.109, 16.216], [1.804, 10.486, 18.325], [6.589, 1.755, 18.538], [10.496, 0.635, 22.677], [1.747, 1.784, 22.25], [6.897, 9.564, 19.056], [0.063, 9.612, 19.046], [1.518, 3.39, 18.06], [6.994, 4.448, 21.151], [0.111, 1.759, 18.402], [10.497, 4.448, 21.151], [0.686, 8.416, 14.832], [3.636, 9.612, 19.004], [2.751, 1.735, 18.693], [8.709, 8.822, 18.349], [1.748, 5.562, 20.86], [1.598, 7.152, 18.752], [3.492, 8.326, 22.622], [8.745, 3.037, 20.668], [2.699, 8.18, 15.419], [6.954, 3.864, 15.986], [8.609, 0.38, 17.54], [8.714, 8.435, 16.258], [9.472, 8.994, 14.575], [3.449, 1.391, 15.182], [3.511, 4.215, 19.077], [8.971, 4.375, 11.744], [10.037, 7.115, 18.535], [7.819, 8.122, 13.777], [4.51, 1.608, 13.334], [6.76, 7.158, 15.577], [1.827, 5.56, 17.525]]}, "structure_after_r2SCAN": {"cell_angstrom": [10.5, 10.5, 28.0], "elements": "Si O O O O O O O O O Si Si O Si O O O O O Si O O Si Si Si O O Si O O O O O Si Si Si Si O O O Si O Si O O Si O Si O O O O O O O Si Si O O Si O Si Si O O Si O O O O O Si Hf Hf O Hf Hf O O O Hf O Hf O O O O O O O O O O O Hf Hf O O O O O O O O O O O Hf O O O Hf O Hf Hf O Hf O O Hf O Hf Hf O O Hf O O Hf O O Hf Hf O Hf O O O Hf O Hf O O Hf Ta O O Ta Y O O O O O Y O", "tags": "010010000000111110100001100110100011110101010110101010110010011000011110111212122212222222211122112221121221121212111212122211122111212111121221111111111111", "positions_angstrom": [[1.001, 0.464, 6.317], [0.575, 9.276, 10.086], [0.733, 9.462, 5.69], [10.414, 1.648, 5.976], [4.563, 9.543, 10.066], [9.079, 9.995, 8.654], [3.467, 5.588, 7.529], [7.79, 6.24, 5.329], [2.524, 7.428, 5.704], [0.857, 7.606, 7.642], [3.625, 1.691, 6.781], [9.263, 5.832, 5.912], [9.503, 2.019, 12.359], [4.925, 8.137, 10.813], [6.739, 2.792, 12.313], [8.212, 6.822, 11.391], [9.503, 9.023, 12.316], [1.061, 4.887, 7.878], [0.98, 0.183, 12.275], [0.24, 6.236, 8.272], [2.949, 3.075, 7.267], [9.174, 3.035, 8.008], [0.988, 7.881, 6.039], [8.896, 5.603, 10.619], [2.652, 3.927, 11.303], [4.939, 6.402, 5.381], [7.831, 2.153, 5.951], [0.429, 1.608, 11.639], [10.279, 6.129, 9.867], [4.55, 7.909, 7.461], [3.344, 9.865, 14.663], [6.599, 3.22, 8.008], [0.977, 0.293, 7.923], [2.572, 4.368, 8.142], [8.264, 2.906, 11.726], [0.022, 10.489, 9.161], [2.51, 6.826, 12.311], [5.95, 8.214, 12.067], [10.41, 6.859, 5.319], [5.639, 7.143, 9.75], [3.802, 6.824, 6.496], [8.019, 2.375, 10.215], [9.294, 2.764, 6.385], [7.92, 4.905, 9.529], [5.089, 1.95, 6.113], [7.617, 8.238, 11.895], [2.716, 4.029, 9.695], [7.906, 3.385, 8.986], [1.607, 2.731, 11.785], [3.947, 0.714, 8.014], [3.608, 7.376, 11.285], [9.305, 6.053, 7.536], [0.088, 1.322, 10.087], [6.349, 5.993, 7.491], [2.088, 5.314, 11.912], [5.142, 2.357, 11.978], [7.565, 9.588, 8.985], [6.233, 4.165, 5.554], [2.956, 6.87, 13.852], [6.339, 5.727, 5.884], [6.504, 0.295, 8.759], [4.965, 0.451, 9.322], [0.515, 9.196, 11.687], [2.498, 0.951, 5.869], [7.126, 8.416, 7.966], [6.422, 2.822, 6.422], [9.533, 4.225, 5.659], [1.291, 7.88, 12.128], [7.614, 9.23, 10.574], [4.173, 3.68, 11.79], [5.0, 1.573, 10.519], [5.906, 7.376, 8.196], [3.753, 5.444, 17.03], [8.416, 2.427, 18.432], [1.29, 0.542, 16.159], [8.631, 7.135, 21.909], [5.087, 8.385, 18.135], [1.627, 8.389, 20.324], [3.6, 6.911, 18.55], [1.63, 0.415, 20.519], [3.38, 9.801, 20.808], [5.13, 8.389, 20.326], [8.569, 5.692, 17.974], [10.383, 5.985, 22.332], [3.38, 3.178, 22.28], [8.63, 5.663, 20.523], [10.38, 8.425, 22.281], [5.128, 3.139, 20.323], [6.876, 3.177, 22.279], [6.879, 8.428, 22.284], [3.381, 0.738, 22.333], [9.357, 0.367, 14.584], [7.342, 4.331, 18.741], [8.035, 5.588, 16.065], [3.38, 4.55, 20.808], [10.38, 9.8, 20.811], [7.117, 7.229, 17.963], [1.844, 8.566, 17.151], [10.38, 3.177, 22.277], [6.879, 0.738, 22.338], [1.63, 3.14, 20.323], [4.58, 1.219, 16.607], [10.244, 4.506, 18.662], [3.381, 5.988, 22.335], [4.431, 7.202, 16.204], [8.629, 8.39, 20.326], [5.132, 0.414, 20.519], [10.057, 1.625, 16.035], [6.756, 2.135, 15.204], [5.129, 5.664, 20.52], [5.919, 9.222, 16.361], [6.879, 9.8, 20.813], [5.525, 4.236, 16.949], [1.631, 7.135, 21.906], [4.511, 2.625, 18.08], [8.615, 3.192, 16.619], [6.487, 0.627, 16.541], [8.629, 0.413, 20.524], [6.17, 5.138, 14.43], [5.13, 1.885, 21.907], [3.221, 3.508, 16.432], [8.63, 1.886, 21.908], [5.129, 7.135, 21.909], [6.878, 5.988, 22.333], [0.742, 3.149, 15.861], [1.682, 10.57, 18.027], [6.476, 1.85, 18.204], [10.38, 0.738, 22.334], [1.631, 1.887, 21.906], [6.777, 9.659, 18.721], [-0.079, 9.74, 18.723], [1.419, 3.49, 17.722], [6.878, 4.551, 20.808], [0.004, 1.893, 18.081], [10.381, 4.551, 20.807], [0.627, 8.45, 14.667], [3.553, 9.735, 18.664], [2.647, 1.833, 18.314], [8.595, 8.922, 18.049], [1.633, 5.665, 20.516], [1.484, 7.173, 18.454], [3.376, 8.428, 22.278], [8.629, 3.139, 20.324], [2.61, 8.271, 15.221], [6.87, 3.994, 15.644], [8.499, 0.521, 17.233], [8.618, 8.506, 16.027], [9.434, 9.058, 14.366], [3.211, 1.497, 14.915], [3.402, 4.302, 18.734], [8.977, 4.392, 11.736], [9.921, 7.214, 18.233], [7.754, 8.216, 13.61], [4.519, 1.62, 13.248], [6.651, 7.276, 15.339], [1.733, 5.656, 17.146]]}, "run_times": ["melt and quench of 2 cells with the learned potential PET-MAD, 64 runs (156 atoms): 2,221 to 5,518 s each on 4 vCPUs (AMD EPYC, Intel Xeon).", "r²SCAN relaxation, 127 runs (156 atoms): 96 to 543 s each on 16 vCPUs (AMD EPYC, Intel Xeon).", "HSE06 single point, 4 runs (156 atoms): 345 to 803 s each on 16 vCPUs (AMD EPYC, Intel Xeon)."]}